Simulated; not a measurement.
{"formula": "Rb3(B12H12)Cl", "space_group": "R-3m", "property": "quasiparticle band gap", "method": {"name": "G₀W₀ from r²SCAN, without phonons or spin–orbit coupling, but for the values that name the coupling", "program": "dft", "known_error": "In our tests on 11 crystals to which it gave over 7 eV, G₀W₀ from r²SCAN missed the measured band gap by 0.45 eV on average and by up to 0.9, and was too wide in all five oxides and too narrow in three of four fluorides."}, "notes": ["For the gap with spin–orbit coupling, each band edge is moved as the coupling moves it in r²SCAN.", "Excitons absorb light below this gap: in our calculations on halides by 0.1 eV in a network with a narrow gap, as in PbI₂, and by 0.5 to 2.3 eV where the gap is wide or the complexes are separate, as in NaCl, LiF and Cs₂TiBr₆.", "The DFT code gives the quasiparticle levels, and our own scripts extrapolate them in plane waves and k-points and interpolate them onto a denser mesh of k-points.", "Coordinates of k are in the reciprocal axes of the conventional cell."], "caution": "Some of these results are doubtful; see the notes after them.", "structure": {"cell": {"a": 10.07, "c": 11.329}, "sites": [["Rb", "9d", 0.5, 0, 0.5], ["B", "18h", 0.0586, 0.9414, 0.3817], ["B", "18h", 0.095, 0.905, 0.5282], ["H", "18h", 0.1, 0.9, 0.2979], ["H", "18h", 0.1623, 0.8377, 0.5498], ["Cl", "3a", 0, 0, 0]], "relaxed_in": "r²SCAN", "starting_structure": "a calculated one from the Materials Project"}, "values": {"band_gap_eV": 8.01, "gap_type": "direct, or nearly so", "valence_top_at": "Γ", "conduction_bottom_at": "Γ", "least_direct_gap_eV": 8.01, "numerical_error_eV": 0.06, "quasiparticle_weight_at_valence_top": 0.82, "quasiparticle_weight_at_conduction_bottom": 0.86, "gap_between_the_same_states_in_r²SCAN_eV": 6.12, "gap_between_the_same_states_with_bare_exchange_eV": 12.8, "band_gap_with_spin_orbit_eV": 8.0, "least_direct_gap_with_spin_orbit_eV": 8.0}, "ground_state": {"method": "r²SCAN", "program": "dft", "energy_above_hull_meV_per_atom": 0, "band_gap_eV": 5.65, "magnetic_order": "none"}, "notes_on_the_results": {"notes": ["Other k-points, in another valley or along a flat band, lie so near an edge in energy that whether the gap is direct is too close to tell. Taken at face value, the valence band is about as high at the zone-boundary point k = (0.5, 0, 0.5) as at Γ.", "In r²SCAN the valence-band top is at the zone-boundary point k = (0.5, 0, 0.5), where G₀W₀'s band is too near its own top to tell which is higher.", "G₀W₀ changes the order of the bands at the top's k-point: another state there starts 0.47 eV higher in r²SCAN, but G₀W₀ lowers it further.", "On 16 k-points, with the screening and the empty bands cut off at 100 eV, G₀W₀'s gap is an unconverged 7.85 eV. Extrapolating the mesh, from 8 and 16 points, changes that by −0.02 eV. Extrapolating the basis, by runs with harder PAW files and cutoffs of up to 260 eV on a coarser mesh, and by a remainder that is fitted to higher cutoffs in small cells, changes it by +0.18 eV. The numerical error is about ±0.06 eV, mostly from the basis.", "Spin–orbit coupling changes r²SCAN's gap by under 0.02 eV."]}, "run_times": {"this_property": ["G₀W₀@r²SCAN quasiparticle energies with their ground state, 5 runs (28 atoms): from 13 s (4 k-points, 794 bands, 100 eV screening cutoff) to 73 s (16 k-points, 794 bands, 100 eV screening cutoff) on 4 vCPUs (Intel Xeon), summing to 3.2 min.", "G₀W₀@r²SCAN quasiparticle energies with their ground state (28 atoms, 4 k-points, 3,198 bands, 260 eV screening cutoff): 62 s on 16 vCPUs (Intel Xeon).", "r²SCAN single point with band energies (28 atoms, 32 k-points, bands at 2 k-points): 11 s on 4 vCPUs (Intel Xeon).", "r²SCAN+SOC single point with band energies (28 atoms, 32 k-points, with a search for the band edges over many further k-points): 14 s on 16 vCPUs (Intel Xeon).", "Together these used 34 vCPU-minutes."]}}